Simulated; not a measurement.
{"material": "AuSn₄ with Pt on 2 of 4 Au sites and In on 2 of 16 Sn sites", "family": "alloyed compounds of solder joints and wire bonds", "design": {"compound": "AuSn4", "pad_additive": "Pt", "pad_percent": 40, "solder_additive": "In", "solder_percent": 10}, "formula": "AuPtSn7In", "started_from": "a measured structure of the plain compound (Journal of the Less Common Metals, 1984; Crystallography Open Database 1510307)", "space_group_of_that_start": "Aea2", "method": "r²SCAN, at 0 K, with the cell and atoms relaxed and without spin–orbit coupling", "check_against_measurements": {"summary": "For plain compounds the change of volume passed its check against diffraction, where differences between two missed by 1.6 percentage points (root mean square, 106 crystals), or 2.1 for those of Fe and Co (19). So did an additive's effect on it in alloys without Fe or Co, missing by 0.8 in 10 series. The heat was compared with calorimetry on 52 crystals, and on 11 additions, whose effects it missed by 3.7 kJ for each mole of atoms, against a bar of 2.5, and the energy above rivals is unchecked.", "properties": {"change of volume": {"bar": "missed, with an error in an additive's effect of 1.01 percentage points in alloys with Fe or Co, the only ones that missed, against a bar of 1 and 1.7 for predicting no change", "least_change_taken_as_resolved": "2.2 percentage points"}, "heat of reaction": {"bar": "missed, with an error in a change of 11 kJ for each mole of atoms, against a bar of 8 and 27 for predicting no change", "least_change_taken_as_resolved": "11.1 kJ/mol of atoms"}}}, "warnings": "The compound is in the lowest of the ordered structures that were tried, which isn't always the one that is known, and it may form only when hot or under pressure. Most measured compounds of Cu, Ni, Fe and Co give out more heat than is calculated, so a positive heat needn't mean that one doesn't form. The rivals are the elements and a list of binary compounds, calculated in the same way, with no solid solutions or ternary compounds. Phonons aren't tested.", "volume_change_on_forming_from_the_solid_elements_percent": -2.45, "heat_of_formation_kJ_per_mole_of_atoms": -20.31, "energy_above_its_rivals_kJ_per_mole_of_atoms": 2.18, "rivals_lowest_mixture_by_shares_of_the_atoms": {"Sn": 0.2, "AuIn2": 0.15, "AuSn2": 0.15, "PtSn4": 0.5}, "largest_move_of_an_atom_on_relaxing_angstrom": 0.12, "largest_strain_of_the_cells_shape_percent": 0.7, "passes_the_test_of_stability": true, "test_of_stability": "On relaxing, no atom moves by over 0.6 Å and the cell's shape strains by at most 12%. The crystal also lies at most 5 kJ for each mole of atoms above its rivals, or, if the compound without additives already lies above its own rivals, at most 5 kJ more than that.", "volume_cubic_angstrom_per_atom": 24.587, "density_g_per_cm3": 9.035, "structure_before_relaxing": {"cell_angstrom": [[6.6786, 0.0, 0.0], [3.1593, 8.6235, 0.0], [3.1593, -1.1514, 8.5463]], "symbols": ["Au", "Au", "Sn", "Sn", "Sn", "Sn", "Sn", "Sn", "In", "In", "Pt", "Pt", "Sn", "Sn", "Sn", "Sn", "Sn", "Sn", "Sn", "Sn"], "fractional_positions": [[0.0, 0.0, 0.0], [0.0, 0.5, -0.0], [0.2416, 0.1913, 0.0274], [0.2416, 0.6879, 0.8518], [0.2416, 0.5274, 0.1913], [0.2416, 0.3518, 0.6879], [0.7182, 0.48695, 0.31815], [0.7182, 0.65395, 0.82275], [0.7182, 0.31815, 0.98695], [0.7182, 0.82275, 0.15395], [-0.0, 0.5, 0.5], [0.0, -0.0, 0.5], [0.2416, 0.6913, 0.5274], [0.2416, 0.1879, 0.3518], [0.2416, 0.0274, 0.6913], [0.2416, 0.8518, 0.1879], [0.7182, 0.98695, 0.81815], [0.7182, 0.15395, 0.32275], [0.7182, 0.81815, 0.48695], [0.7182, 0.32275, 0.65395]]}, "structure_after_relaxing": {"cell_angstrom": [[6.6538, 0.0257, 0.0182], [3.1804, 8.6709, 0.0201], [3.1663, -1.1323, 8.5426]], "symbols": ["Au", "Au", "Sn", "Sn", "Sn", "Sn", "Sn", "Sn", "In", "In", "Pt", "Pt", "Sn", "Sn", "Sn", "Sn", "Sn", "Sn", "Sn", "Sn"], "fractional_positions": [[-0.0139, 0.0039, 0.00351], [-0.01261, 0.50244, 0.00279], [0.24319, 0.1883, 0.02356], [0.23827, 0.69118, 0.85459], [0.23829, 0.52669, 0.19757], [0.24029, 0.35454, 0.68267], [0.72889, 0.48424, 0.32267], [0.72848, 0.65057, 0.81229], [0.71745, 0.31995, 0.98397], [0.72418, 0.81902, 0.15618], [-0.01793, 0.50466, 0.50455], [-0.01495, 0.00409, 0.50444], [0.23291, 0.69059, 0.52506], [0.23455, 0.193, 0.35878], [0.24156, 0.0237, 0.68205], [0.23934, 0.85646, 0.1979], [0.73194, 0.98087, 0.81324], [0.73018, 0.15284, 0.3225], [0.73701, 0.81766, 0.48313], [0.73124, 0.3157, 0.64896]]}, "additives_sites": "One ordered arrangement, the lowest that the learned potential PET-MAD found on relaxing candidates. It also gave the starting volume.", "run_times": ["search of arrangements with the learned potential PET-MAD (20 atoms): 43 s on 16 vCPUs (AMD EPYC).", "r²SCAN relaxation of the cell, 2 runs (20 atoms): 232 to 592 s each on 16 vCPUs (AMD EPYC).", "r²SCAN bands in the DFT code (20 atoms): 203 s on 16 vCPUs (AMD EPYC)."]}